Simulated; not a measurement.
{"conductor": "CuAl2 (θ phase)", "boundary": "(101)[010] symmetric tilt boundary", "disorientation_deg": 77, "guest": "Zn in place of Cu", "series": ["The resistance that guests add to the (101)[010] symmetric tilt boundary of CuAl2 (θ phase)", "The resistance that Zn adds to conductors' grain boundaries"], "method": "Landauer transmission at zero bias between two semi-infinite perfect crystals, from plane-wave PAW DFT in our DFT code, in r²SCAN, PBEsol and LAK (the meta-GGA of Lebeda, Aschebrock and Kümmel), all on one structure. The junction's potential comes from a slab of 81 atoms, with about 15 Å or more of each crystal, k-points that span 38 Å or more, a Gaussian smearing of 0.1 eV and no search for lower electronic states. Each crystal's potential comes from a bulk run of its own. The plane waves fade out smoothly around 450 eV in r²SCAN, 360 eV in PBEsol and 570 eV in LAK. The conductance per area, G, is averaged over the electrons' energies at 300 K, with the atoms at rest, and is summed over 2,267 inequivalent k-points in r²SCAN, which the program refined. With G₁ and G₂ the perfect crystals' ballistic conductances, the specific resistance is 1/G − (1/G₁ + 1/G₂)/2, a formula that takes the arriving electrons' directions to be randomised. 1 fΩ m² is 10⁻¹⁵ Ω m². Those sizes and methods are of the cell with 4.34 guests per nm². The clean boundary has the same cutoffs, in its own repeat.", "structure_found_by": "The clean boundary is flat, ordered and at 0 K. 2,770 trials on interatomic potentials, ranked by the learned potential PET-MAD, proposed its forms, at the crystal's own composition. r²SCAN relaxed the best in a periodic bicrystal, whose boundaries are about 13 Å apart, and this is the lowest that ended soundly, or the simplest that ties with it. It was then set between two perfect crystals at r²SCAN's lattice, which were held at the offset of that bicrystal's grains, and r²SCAN relaxed the 21 Å between them again, in a slab with about 7 Å or more of each. At 1.08 guests per nm², a learned potential proposed the guest's sites, r²SCAN relaxed 2 of them, and the lowest sound one was taken. Each denser cell starts from that site in a smaller repeat, with no new search, so it needn't be the lowest form at its coverage, and whether it would form wasn't calculated. Every cell was relaxed as a bicrystal with guests at one of its two boundaries, whose grains could part and slide, and then between perfect crystals as the clean one was. The guests are an ordered array, and not a random one. The dilute guest had no moment over 0.1 μB, so no cell has spin.", "tests": "On 15 ordered grain boundaries in 11 conductors, 25 Å of each crystal in the slab changed the resistance by at most 0.5%. Relaxing a region about 10 Å thicker around each of those boundaries changed its resistance by at most 2%. As a second code, SIESTA with TBtrans repeated 200 of our smaller ordered boundaries in PBEsol, on the same structures and by the same formula. Of those, 95 had a guest, and 183 were drawn at random. It gave no result on 2 more. Our DFT code's whole resistance differed from SIESTA's by a median 1.3%, and by at most 20%. In seven null tests, in which the guest was the host's own atom in a shaken supercell, the resistance came within 1.5% of the clean boundary's, and our margin for a real change is twice that. Without the refined run, what the guests add in the main method moved by a median 0.2% of the clean boundary's resistance, and by at most 3%, in 51 cells of 19 cases. A null test at copper's coherent twin was then 3.6% off, so without that run the margin is 7% at a boundary that reflects under a tenth.", "lab_check": "We found no usable measurement of what a known amount of an impurity adds to a boundary's resistance. On elemental metals' clean boundaries this method missed its lab check, as in earlier studies, since real polycrystals resisted up to several times as much.", "the_dilute_site": {"about": "In r²SCAN, PBEsol and RPBE, on r²SCAN's structures, scaled to each method's lattice, at a fixed length and at 0 K. A negative energy favours the boundary over the guest's lowest such site in the bulk. In 20 tests, twice the area moved such an energy by about 0.04 eV on average (3 to 6% of the mean size), and by 0.2 eV at most. The lab check above isn't of these energies.", "sort": "in place of Cu", "distance_from_the_boundary's_plane_A": 0.0, "segregation_energy_eV": {"r²SCAN": -0.02, "PBEsol": -0.01, "RPBE": -0.02}}, "by_coverage": [{"guests_per_nm2": 1.08, "guests'_spacing_along_their_rows_and_between_those_A": [9.8, 9.5], "doubts": ["Some of these results are doubtful; see the notes after them."], "results": {"r²SCAN": {"specific_resistance_fOhm_m2": 0.688, "conductance_per_fOhm_m2": 0.5841, "perfect_crystal's_ballistic_conductance_per_fOhm_m2": 0.976, "percent_of_channels_reflected": 40.2, "program's_estimate_of_the_k_sum's_error_in_the_conductance_percent": 0.7}, "PBEsol": {"specific_resistance_fOhm_m2": 0.653, "conductance_per_fOhm_m2": 0.6088, "perfect_crystal's_ballistic_conductance_per_fOhm_m2": 1.01, "percent_of_channels_reflected": 39.8, "program's_estimate_of_the_k_sum's_error_in_the_conductance_percent": 0.6}, "LAK": {"specific_resistance_fOhm_m2": 0.697, "conductance_per_fOhm_m2": 0.5739, "perfect_crystal's_ballistic_conductance_per_fOhm_m2": 0.957, "percent_of_channels_reflected": 40.0, "program's_estimate_of_the_k_sum's_error_in_the_conductance_percent": 0.7}}, "clean_boundary's_specific_resistance_fOhm_m2": {"r²SCAN": 0.669, "PBEsol": 0.637, "LAK": 0.677}, "added_resistance_fOhm_m2": {"r²SCAN": 0.019, "PBEsol": 0.016, "LAK": 0.02}, "added_as_percent_of_the_clean": {"r²SCAN": 3, "PBEsol": 3, "LAK": 3}, "agreement": "The change is within our margin of 3% in some of the methods.", "in_r²SCAN": {"guest's_neighbours_within_1.25_times_its_shortest_bonds_A": {"Cu": [2.48, 2.48], "Al": [2.53, 2.53, 2.63, 2.65, 2.65, 2.73, 2.75, 2.75]}, "widening_over_the_clean_boundary_A": 0.02, "grains'_slide_from_the_start_A": 0.0, "largest_change_in_a_distance_under_3.5_A_from_the_start_A": 0.02, "guest's_Bader_charge_e": "left out, as the program doubted its basins"}, "notes_on_the_results": {"doubts": ["In r²SCAN and PBEsol and LAK this cell or the clean one lacks the second, refined self-consistent run, so their difference is less sure."]}}, {"guests_per_nm2": 4.34, "guests'_spacing_along_their_rows_and_between_those_A": [4.9, 4.7], "doubts": ["Some of these results are doubtful; see the notes after them."], "results": {"r²SCAN": {"specific_resistance_fOhm_m2": 0.73, "conductance_per_fOhm_m2": 0.57, "perfect_crystal's_ballistic_conductance_per_fOhm_m2": 0.976, "percent_of_channels_reflected": 41.6, "program's_estimate_of_the_k_sum's_error_in_the_conductance_percent": 0.6}, "PBEsol": {"specific_resistance_fOhm_m2": 0.689, "conductance_per_fOhm_m2": 0.5961, "perfect_crystal's_ballistic_conductance_per_fOhm_m2": 1.01, "percent_of_channels_reflected": 41.1, "program's_estimate_of_the_k_sum's_error_in_the_conductance_percent": 0.6}, "LAK": {"specific_resistance_fOhm_m2": 0.743, "conductance_per_fOhm_m2": 0.5594, "perfect_crystal's_ballistic_conductance_per_fOhm_m2": 0.957, "percent_of_channels_reflected": 41.5, "program's_estimate_of_the_k_sum's_error_in_the_conductance_percent": 0.6}}, "clean_boundary's_specific_resistance_fOhm_m2": {"r²SCAN": 0.669, "PBEsol": 0.637, "LAK": 0.677}, "added_resistance_fOhm_m2": {"r²SCAN": 0.061, "PBEsol": 0.051, "LAK": 0.066}, "added_as_percent_of_the_clean": {"r²SCAN": 9, "PBEsol": 8, "LAK": 10}, "agreement": "All 3 methods with a value have it raise the resistance, by 8% to 10%.", "in_r²SCAN": {"guest's_neighbours_within_1.25_times_its_shortest_bonds_A": {"Al": [2.47, 2.56, 2.57, 2.66, 2.66, 2.71, 2.8, 2.8], "Cu": [2.49, 2.5]}, "widening_over_the_clean_boundary_A": 0.12, "grains'_slide_from_the_start_A": 0.01, "largest_change_in_a_distance_under_3.5_A_from_the_start_A": 0.14, "guest's_Bader_charge_e": -1.32}, "notes_on_the_results": {"doubts": ["In r²SCAN and PBEsol and LAK this cell or the clean one lacks the second, refined self-consistent run, so their difference is less sure."]}}], "the_boundary": {"about": "In r²SCAN, for the clean boundary in the periodic bicrystal. A bond joins unlike atoms within 3.2 Å. An atom is disturbed if its neighbours lie, as a root mean square, over a tenth of the shortest bond from their places in either grain. So small an energy is sensitive to the k-points. ", "lattice_constants_A": [6.001, 6.001, 4.8], "energy_J_m2": 0.232, "excess_volume_A3_per_A2": 0.16, "repeat's_area_A2": 23.1, "the_boundary's_plane_is": "a mirror", "disturbed_atoms_per_nm2": 13.0, "net_bonds_missing_per_nm2": 0.0, "shortest_distances_A": {"bicrystal": {"Al–Al": 2.66, "Al–Cu": 2.4, "Cu–Cu": 2.41}, "bulk": {"Al–Al": 2.7, "Al–Cu": 2.56, "Cu–Cu": 2.4}}}, "structure_at_4.34_guests_per_nm2": {"guest's_place_among_the_atoms_between_counted_from_0": 17, "repeat_in_the_plane_A": [[3.0007, 3.8423, 0.0], [-3.0007, 3.8423, 0.0]], "lower_crystal": {"fills_the_heights_below_A": 2.893, "vectors_A": [[3.0007, 3.8423, 0.0], [-3.0007, 3.8423, 0.0], [0.0, 2.9978, 3.7484]], "atoms_A": [["Cu", 3.008, 5.438, 3.83], ["Cu", 3.008, 6.937, 5.704], ["Al", 6.964, 3.942, 3.49], ["Al", 2.052, 4.59, 6.044], ["Al", 3.964, 3.091, 4.17], ["Al", 5.053, 5.441, 5.364]]}, "atoms_between_A": [["Al", 0.967, 3.933, 3.482], ["Cu", 0.007, 1.59, 3.821], ["Al", -2.037, 3.09, 4.176], ["Al", -0.947, 5.429, 5.361], ["Cu", 0.018, 3.082, 5.697], ["Al", 2.066, 4.574, 6.033], ["Al", -2.024, 3.082, 7.221], ["Cu", 0.023, 4.582, 7.567], ["Al", 0.974, 2.23, 7.901], ["Al", 2.063, 4.586, 9.1], ["Cu", 0.015, 6.085, 9.448], ["Al", -0.974, 3.737, 9.761], ["Al", 0.921, 2.232, 10.873], ["Cu", 0.015, 7.599, 11.363], ["Al", 0.819, 5.091, 11.636], ["Al", -1.107, 3.712, 13.32], ["Al", 2.097, 2.679, 13.336], ["Zn", -0.144, 1.433, 13.34], ["Al", 0.816, 5.079, 15.033], ["Cu", 0.022, 7.594, 15.307], ["Al", 0.929, 2.225, 15.801], ["Al", -0.967, 3.73, 16.913], ["Cu", 0.024, 6.078, 17.222], ["Al", 2.071, 4.579, 17.57], ["Al", 0.984, 2.222, 18.77], ["Cu", 0.033, 4.574, 19.104], ["Al", -2.014, 3.074, 19.451], ["Al", 2.076, 4.566, 20.638], ["Cu", 0.029, 3.073, 20.975], ["Al", -0.936, 5.42, 21.31], ["Al", -2.025, 3.08, 22.495], ["Cu", 0.019, 1.58, 22.849], ["Al", 0.98, 3.922, 23.188]], "upper_crystal": {"fills_the_heights_above_A": 23.778, "vectors_A": [[-3.0007, -3.8423, 0.0], [3.0007, -3.8423, 0.0], [0.0, -2.9978, 3.7484]], "atoms_A": [["Cu", 6.022, 3.083, 20.966], ["Cu", 6.022, 1.584, 22.841], ["Al", 2.065, 4.578, 20.626], ["Al", 6.977, 3.93, 23.181], ["Al", 5.066, 5.429, 21.307], ["Al", 3.976, 3.079, 22.5]]}}, "notes_on_the_results": {"doubts": ["In r²SCAN the guest hardly binds to this boundary, if at all, so it wouldn't gather there. Its site lies 0.0 Å from the plane."]}, "run_times": ["r²SCAN relaxation between two leads, in our DFT code (57 atoms): 10 s on one H200.", "r²SCAN relaxation of a bicrystal and its third vector, in our DFT code (168 atoms): 46 s on 32 vCPUs (AMD EPYC).", "r²SCAN relaxation of a bicrystal and its third vector, in our DFT code (168 atoms): 11 s on one H200.", "r²SCAN relaxation between two leads, in our DFT code, 2 runs (57 to 228 atoms): 159 to 175 s each on 32 vCPUs (AMD EPYC, Intel Xeon).", "r²SCAN transmission in our DFT code, 2 runs (81 to 324 atoms): 92 to 465 s each on one H100.", "PBEsol transmission in our DFT code, 2 runs (81 to 324 atoms): 72 to 452 s each on one H100.", "LAK transmission in our DFT code, 2 runs (81 to 324 atoms): 123 to 662 s each on one H100.", "r²SCAN transmission in our DFT code (81 atoms): 820 s on 32 vCPUs (Intel Xeon).", "PBEsol transmission in our DFT code (81 atoms): 2,052 s on 32 vCPUs (Intel Xeon).", "LAK transmission in our DFT code (81 atoms): 1,171 s on 32 vCPUs (AMD EPYC).", "r²SCAN relaxation of a bicrystal and its third vector, in our DFT code, 2 runs (42 atoms): 17 to 22 s each on 16 vCPUs (AMD EPYC)."]}